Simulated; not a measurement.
{"formula": "MgCdSe2", "space_group": "R3m", "property": "point defect", "of": {"defect": "Dy on Cd's site"}, "method": {"name": "r²SCAN+rVV10 supercell at one k-point, searched from several starting structures in PBEsol, corrected for its size, and set against HSE06's band edges, with the 4f electrons of Dy held in the core, as many as Dy³⁺ has", "program": "VASP 6.6.1, with our DFT code for the band edges and the permittivity, and pydefect 0.10.1 for the correction", "known_error": "This sort of defect wasn't checked systematically, but donors' levels deeper than 0.1 eV were 0.4 eV from measured ones on average, and anion vacancies' 0.6 eV; any level at which the 4f shell of Dy gains or loses an electron is missing, and so is any charge that needs one; formation energies were 0.5 eV off for Schottky and Frenkel pairs, nearly all in halides, and a like calculation of neutral oxygen vacancies was 0.8 eV off."}, "notes": ["Charges from +1 to −1 were calculated, in a supercell of 48 atoms whose images lie 11.3 Å apart. There, at one mean-value k-point, away from Γ, VASP relaxed eleven defect structures with PBEsol, and then, with r²SCAN+rVV10, the best at each charge that the defect held. A relaxation stops, often at its first step in the second functional, once it is predicted to gain under 4 meV more in the first or 8 meV in the second, and that gain is counted. One that runs out of steps may have up to 50 meV left. The size correction (after Kumagai and Oba) uses a static permittivity of 7.9 to 8.1 by axis.", "Only the nearest neighbours are listed, so longer bonds may be left out.", "The remaining notes are on the crystal's structure and ground state.", "The gap in r²SCAN+rVV10 is typically 20 to 30% too narrow, by our tests."], "caution": "Some of these results are doubtful; see the notes after them.", "structure": {"cell": {"a": 4.256, "c": 20.802}, "sites": [["Mg", "3a", 0, 0, 0], ["Cd", "3a", 0, 0, 0.4979], ["Se", "3a", 0, 0, 0.3709], ["Se", "3a", 0, 0, 0.8768]], "relaxed_in": "r²SCAN+rVV10", "starting_structure": "a calculated one from the Alexandria database"}, "values": {"host_band_gap_eV": 2.31, "stable_charges": [1, 0], "transition_levels": [{"charges": "+1/0", "above_valence_band_eV": 2.27, "below_conduction_band_eV": 0.04, "kind": "shallow donor"}], "formation_energy_with_fermi_level_at_valence_band_top_eV": {"+1": -0.49, "0": 1.78, "-1": 4.83}, "formation_energy_with_fermi_level_in_mid_gap_eV": 0.66, "growth_for_these_energies": {"favours_the_defect": "most", "chemical_potentials_from_elements_at_0_K_eV": {"Dy": -3.32, "Cd": 0.0}, "in_equilibrium_with": ["the phases into which the crystal would decompose, in its place", "elemental Cd", "solid CdSe from the Materials Project", "solid Dy₂Se₃ from the Materials Project"]}}, "ground_state": {"method": "r²SCAN+rVV10", "program": "our DFT code", "energy_above_hull_meV_per_atom": 15, "magnetic_order": "none"}, "notes_on_the_results": {"notes": ["Aligned by the mean electrostatic potential, HSE06's valence-band top lies 0.30 eV below r²SCAN+rVV10's, and its conduction-band bottom 0.18 eV above r²SCAN+rVV10's, whose gap is 1.83 eV with the supercell's settings. Unless it is said below, a deep level stays put while those edges move, so its depth changes by that edge's shift.", "The level (+1/0) is shallow: no deeper state of its electron was found by a search that began in PBEsol, and a hydrogen-like model with a calculated band mass of 0.16 free-electron masses binds it by roughly 0.035 eV. No negative state was found to be stable in the gap (though the crossing (+1/−1) lies only 0.35 eV inside the conduction band).", "At a charge of +1, it has 4 Se at 2.71 Å, where Cd had 4 Se at 2.64 Å.", "At a charge of −1 it or the atoms near it can rearrange, but the best such structure that was found misses being stable by 0.74 eV where it comes nearest: it has 4 Se at 2.70 to 2.82 Å and 1 Cd at 3.29 Å, where Cd had 4 Se at 2.64 Å, and lies 0.3 Å off the site, and 2 Cd atoms have moved 0.9 Å towards the defect's site.", "These energies put the crystal 15 meV per atom above its competing phases of other formulas, which is within the functional's error, so it is taken as level with them, which narrows the chemical potentials' range or fixes them.", "The 4f electrons of Dy are held in the core, so any band edge, level or trapping that they would bring is left out. At a charge of −1 the extra electrons spread widely from each of the search's usual starting structures that settled in PBEsol, whose conduction band lies too low. So four distorted starting structures were relaxed again at a k-point where that band lies 0.63 eV higher. The lowest structure that kept those electrons localised was relaxed in r²SCAN+rVV10 at the usual k-point, and kept them there too.", "With the Fermi level less than 0.49 eV above the valence-band top its energy is below zero, so it would form until it had pushed the Fermi level back.", "Another form of this crystal is 1 meV per atom lower, so this one may be unstable to a distortion that this supercell can't hold."]}, "run_times": {"this_property": ["Our DFT code, r²SCAN single point, 2 runs (4 atoms): 6 s (108 k-points) and 9 s (392 k-points) on 4 vCPUs (AMD EPYC).", "Our DFT code, r²SCAN single point with band energies, 3 runs (4 atoms): from 6 s (108 k-points, bands at 3 k-points) to 9 s (108 k-points, bands at 68 k-points) on 4 vCPUs, summing to 21 s.", "Our DFT code, HSE06 single point (4 atoms, 108 k-points): 11 s on 16 vCPUs (Intel Xeon).", "Our DFT code, r²SCAN DFPT Γ-point phonons, permittivity and Born charges with their ground state (4 atoms, 196 k-points, further k-points of its own for the field's response): 69 s on 4 vCPUs (Intel Xeon).", "pydefect, finite-size charge corrections, 11 runs: 2 to 3 s each on 4 vCPUs (AMD EPYC), summing to 29 s.", "Its runs, timed or not, include those on the perfect crystal, and any on an element, but not those behind its hull of competing phases."]}}